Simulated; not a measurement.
{"formula": "Cs2AgPdF6", "space_group": "Fm-3m", "property": "Bader charges", "method": {"name": "r²SCAN, with Bader's analysis of the density", "program": "our DFT code", "known_error": "In our tests on over 100 crystals, our DFT code's and VASP's mean charges of an element differed by 0.01 e in the median, and by about 0.3 e at most, in perchlorates, where our DFT code's match a calculation with all the electrons."}, "notes": ["A Bader charge is not an oxidation state: in a salt it's usually smaller, and in an alloy it also counts how the atoms share the space.", "Our own script averages the atoms' charges, and gives any maximum of the density on a bond between two like atoms of a non-metal or metalloid to those atoms.", "Electrons between the atoms, as in an electride, count as an atom's unless the density has a maximum there.", "The remaining notes are on the crystal's structure and ground state.", "Without a U, r²SCAN can turn an insulating oxide or halide with moments into a metal.", "r²SCAN can give a metal moments that are too large, or that the real one lacks, and can choose the wrong order."], "caution": "The crystal's structure or ground state is in some doubt; see the notes after the results.", "values": {"mean_charges_e": {"Cs": 0.92, "Ag": 0.97, "Pd": 1.46, "F": -0.71}, "mean_basin_volumes_Å3": {"Cs": 30.7, "Ag": 16.7, "Pd": 12.6, "F": 13.6}}, "structure": {"cell": {"a": 8.83}, "sites": [["Cs", "8c", 0.25, 0.25, 0.25], ["Ag", "4a", 0, 0, 0], ["Pd", "4b", 0.5, 0.5, 0.5], ["F", "24e", 0.2645, 0, 0]], "relaxed_in": "r²SCAN", "starting_structure": "a calculated one from the Alexandria database"}, "ground_state": {"method": "r²SCAN", "program": "our DFT code", "energy_above_hull_meV_per_atom": 0, "magnetic_order": "ferromagnetic"}, "notes_on_the_results": {"notes": ["The remaining notes are on the crystal's structure and ground state.", "The Pd ions lie on a symmetry axis and, by a rough count from the net moment, may have their d level partly filled. Uniform strains that split it led to no clearly lower state, but no run started from a Jahn–Teller distortion that alternates from ion to ion. So r²SCAN could have missed a gap that needs such a distortion, or an order of the orbitals or charges."]}, "run_times": {"this_property": ["Our DFT code, r²SCAN single point with Bader charges (10 atoms, 8×8×8 k-mesh, spin-polarised): 50 s on 4 vCPUs (Intel Xeon)."]}}